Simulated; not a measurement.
{"formula": "GdSI", "space_group": "Pmmn", "property": "electronic permittivity and Born charges", "method": {"name": "HSE06 perturbation theory, with the ions held, on the structure from r²SCAN+rVV10, in its magnetic order and averaged over that order's domains", "program": "dft", "known_error": "In our tests of HSE06 on 15 magnetic insulators, beside four in which it gave no value or didn't finish, the electronic permittivity was typically 6% from the measured one, and no crystal's mean error was much over 10%, except in two compounds of Eu, whose values were 20 and 51% too high, but no tested crystal was made of layers or chains."}, "notes": ["The indices and the reflectance, at normal incidence, hold well below the gap and above the vibrations, and the polarisability is by Clausius and Mossotti's relation. A single permittivity is a mean over directions, and the single index and the reflectance follow from the mean electronic permittivity. The principal indices are listed lowest first, and the birefringence is their spread.", "Tensors have x along a and y in the plane of a and b, and a Born tensor is that of the atom at its site's listed position, with a row for each direction of the field.", "The structure's stability wasn't tested in HSE06.", "The values leave out spin–orbit coupling.", "The remaining notes are on the crystal's structure and ground state.", "The gap in r²SCAN+rVV10 is typically 20 to 30% too narrow, by our tests.", "With spin–orbit coupling a gap in r²SCAN+rVV10 is usually too narrow, so it needn't be nearer the real one than the gap without.", "r²SCAN+rVV10 can choose the wrong magnetic order, or give one to a crystal that really has none."], "structure": {"origin_choice": 2, "cell": {"a": 4.232, "b": 5.376, "c": 9.202}, "sites": [["Gd", "2a", 0.25, 0.25, 0.1248], ["S", "2b", 0.25, 0.75, 0.0688], ["I", "2b", 0.25, 0.75, 0.6346]], "relaxed_in": "r²SCAN+rVV10", "starting_structure": "a calculated one from the Materials Project"}, "values": {"electronic_permittivity": 4.42, "refractive_index": 2.1, "principal_refractive_indices": [1.994, 2.109, 2.197], "birefringence": 0.203, "reflectance_below_the_gap": 0.126, "electronic_polarisability_Å3_per_formula_unit": 13.3, "electronic_permittivity_tensor": [[4.83, 0, 0], [0, 4.45, 0], [0, 0, 3.98]], "born_charges_e": [{"site": "Gd", "mean": 3.64, "tensor": [[4.25, 0, 0], [0, 3.98, 0], [0, 0, 2.69]]}, {"site": "S", "mean": -2.49, "tensor": [[-2.46, 0, 0], [0, -3.57, 0], [0, 0, -1.43]]}, {"site": "I", "mean": -1.15, "tensor": [[-1.79, 0, 0], [0, -0.42, 0], [0, 0, -1.26]]}]}, "ground_state": {"method": "r²SCAN+rVV10", "program": "dft", "energy_above_hull_meV_per_atom": 14, "magnetic_order": "antiferromagnetic"}, "notes_on_the_results": {"notes": ["Light that passes straight through the layers has indices of 2.109 and 2.197, which differ by 0.088.", "The remaining notes are on the crystal's structure and ground state.", "The crystal lies 14 meV per atom above another structure of this formula, one built by analogy with a form of SmSI, in space group R-3m."]}, "run_times": {"this_property": ["HSE06 single point (12 atoms, 16 k-points, spin-polarised): 42 s on 16 vCPUs (AMD EPYC).", "HSE06 DFPT permittivity and Born charges with their ground state (12 atoms, 16 k-points, further k-points of its own for the field's response, spin-polarised): 8.4 min on 32 vCPUs (AMD EPYC).", "Together these used 4.7 vCPU-hours."]}}